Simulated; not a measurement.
{"formula": "K2UO4", "space_group": "I4/mmm", "property": "phonon spectrum", "method": {"name": "harmonic phonons by finite displacements in r²SCAN", "program": "Our DFT code for the forces and phonopy 4.13 for the interpolation, with our own scripts for the force constants and sums", "known_error": "In our tests of r²SCAN, 11 of 136 crystals with a measured structure had an imaginary mode, and in 7 crystals whose lowest mode was at 20i to 73i cm⁻¹, VASP's lay within 9 cm⁻¹ of it."}, "notes": ["The force constants are from frozen waves at 10 distinct wavevectors, on a superlattice that is at least 12 Å across.", "The LO–TO splitting is from Born charges and ε∞ found by perturbation theory in our DFT code with r²SCAN.", "The optical frequencies at Γ are without the shift of the longitudinal modes.", "The zone's boundary is listed only where a wave doubles the cell.", "The dispersion's lines are in the reciprocal axes of the conventional cell, and run from Γ up to the wave that doubles the primitive cell. A point with * is interpolated, which is least sure for the lowest branches, and can make a real mode imaginary. At ζ = 0 the longitudinal modes have their shift for that direction.", "A negative frequency is an imaginary one.", "Wavevectors q are in the reciprocal axes of the conventional cell.", "The vibrations are calculated without spin–orbit coupling, which can shift them with such heavy atoms.", "The remaining notes are on the crystal's structure and ground state.", "Where empty 5f levels set the gap, that in r²SCAN can be far narrower than a hybrid functional's, and we haven't tested it against measurement.", "With spin–orbit coupling a gap in r²SCAN is usually too narrow, so it needn't be nearer the real one than the gap without."], "caution": "Some of these results are doubtful; see the notes after them.", "structure": {"cell": {"a": 4.34, "c": 13.2}, "sites": [["K", "4e", 0, 0, 0.3491], ["U", "2a", 0, 0, 0], ["O", "4c", 0, 0.5, 0], ["O", "4e", 0, 0, 0.146]], "relaxed_in": "r²SCAN", "starting_structure": "a measured one from the Crystallography Open Database"}, "values": {"has_imaginary_modes": null, "highest_frequency_cm-1": 798, "optical_frequencies_at_gamma_cm-1": [100, 100, 100, 100, 148, 166, 195, 195, 211, 211, 246, 246, 247, 302, 455, 455, 660, 689], "highest_longitudinal_frequency_at_gamma_cm-1": 782, "frequencies_at_zone_boundary_cm-1": {"q = (1/2, 1/2, 0)": [-8, 43, 48, 92, 104, 111, 113, 132, 149, 149, 162, 168, 269, 279, 289, 317, 319, 322, 511, 669, 798], "q = (0, 0, 1)": [30, 30, 76, 88, 88, 108, 108, 155, 164, 198, 198, 204, 204, 247, 249, 249, 299, 455, 455, 709, 766], "q = (1/2, 0, 1/2)": [56, 68, 76, 94, 96, 111, 113, 141, 147, 172, 204, 212, 214, 238, 271, 321, 333, 457, 510, 680, 761]}, "dispersion_cm-1": {"(ζ, 0, 0)": {"ζ = 0": [0, 0, 0, 100, 100, 100, 115, 148, 166, 195, 195, 211, 211, 246, 247, 281, 302, 455, 660, 680, 689], "ζ = 1/4*": [37, 45, 91, 96, 98, 102, 122, 135, 159, 168, 202, 205, 209, 244, 268, 298, 319, 453, 590, 661, 744], "ζ = 1/2": [52, 68, 81, 94, 96, 110, 113, 135, 152, 171, 204, 212, 214, 238, 271, 319, 334, 457, 510, 680, 761], "ζ = 3/4*": [54, 60, 89, 92, 103, 103, 127, 146, 152, 155, 203, 203, 207, 246, 267, 290, 318, 454, 477, 726, 747], "ζ = 1": [30, 30, 76, 88, 88, 108, 108, 155, 164, 198, 198, 204, 204, 247, 249, 249, 299, 455, 455, 709, 766]}, "(ζ, ζ, 0)": {"ζ = 0": [0, 0, 0, 100, 100, 100, 115, 148, 166, 195, 195, 211, 211, 246, 247, 281, 302, 455, 660, 680, 689], "ζ = 1/8*": [23, 48, 65, 99, 102, 106, 111, 147, 166, 180, 186, 196, 211, 248, 271, 289, 309, 437, 623, 660, 735], "ζ = 1/4": [40, 76, 100, 101, 106, 119, 119, 137, 141, 159, 168, 168, 243, 257, 299, 306, 317, 385, 568, 662, 768], "ζ = 3/8*": [34, 70, 80, 96, 102, 110, 118, 131, 144, 153, 154, 168, 270, 274, 313, 316, 318, 318, 527, 666, 790], "ζ = 1/2": [-8, 43, 48, 92, 104, 111, 113, 132, 149, 149, 162, 168, 269, 279, 289, 317, 319, 322, 511, 669, 798]}, "(0, 0, ζ)": {"ζ = 0": [0, 0, 0, 100, 100, 100, 100, 166, 178, 195, 195, 211, 211, 246, 246, 247, 303, 455, 455, 689, 782], "ζ = 1/4*": [11, 11, 27, 96, 96, 103, 103, 164, 177, 195, 195, 210, 210, 246, 246, 247, 303, 455, 455, 691, 780], "ζ = 1/2": [21, 21, 51, 92, 92, 106, 106, 160, 173, 196, 196, 208, 208, 247, 247, 247, 301, 455, 455, 698, 775], "ζ = 3/4*": [28, 28, 69, 89, 89, 107, 107, 157, 167, 197, 197, 205, 205, 247, 248, 248, 300, 455, 455, 705, 769], "ζ = 1": [30, 30, 76, 88, 88, 108, 108, 155, 164, 198, 198, 204, 204, 247, 249, 249, 299, 455, 455, 709, 766]}}, "density_of_states": {"bin_width_cm-1": 40, "percent_of_modes": [2, 8, 22, 14, 10, 4, 9, 10, 4, 1, 1, 2, 3, 1, 0, 0, 2, 2, 2, 3], "percent_imaginary": "<0.1"}, "mean_frequency_cm-1": null, "zero_point_energy_meV_per_atom": null, "vibrational_entropy_J_per_K_mol_atoms": null, "isochoric_heat_capacity_J_per_K_mol_atoms": null}, "ground_state": {"method": "r²SCAN", "program": "our DFT code", "energy_above_hull_meV_per_atom": 0, "magnetic_order": "none"}, "notes_on_the_results": {"notes": ["It isn't settled whether any mode is imaginary. The lowest calculated mode is 8i cm⁻¹ at q = (1/2, 1/2, 0). That mode's stiffness is within the calculation's noise of zero. It has 91% of its kinetic energy on O. O moves furthest.", "The sums over the modes don't count as values, since they need every mode to be real, which is in doubt. With every imaginary mode taken as a real one of the same size, the sums over the zone give a mean frequency of 248 cm⁻¹, a zero-point energy of 46.2 meV per atom, and at 298 K an entropy of 29.4 and a heat capacity of 21.4 J/(K·mol of atoms)."]}, "run_times": {"this_property": ["Our DFT code, r²SCAN single point, 9 runs (7 atoms, 256 k-points): 17 to 71 s each on 4 vCPUs (AMD EPYC), summing to 7.6 min.", "Our DFT code, r²SCAN single point, 40 runs: from 25 s (14 atoms, 128 k-points) to 1.7 min (28 atoms, 64 k-points) on 16 vCPUs, summing to 37 min.", "Our DFT code, r²SCAN DFPT permittivity and Born charges with their ground state (7 atoms, 147 k-points, 256-point k-mesh for the field's response in a reduced basis, 576-point k-mesh for the sum of the electric susceptibility): 3.3 min on 4 vCPUs (AMD EPYC).", "phonopy, phonon spectrum and thermal properties from given force constants (7 atoms): 2 s on 4 vCPUs (Intel Xeon).", "phonopy, phonon density of states from given force constants (7 atoms): 2 s on 4 vCPUs (Intel Xeon).", "phonopy, phonon dispersion from given force constants (7 atoms): 1 s on 4 vCPUs (Intel Xeon).", "Together these used 11 vCPU-hours."]}}